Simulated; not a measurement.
{"formula": "NiPdPtAl", "space_group": "I-4m2", "property": "plasma frequency and Fermi velocity", "method": {"name": "r²SCAN", "program": "The DFT code and BoltzTraP2 26.3.1", "known_error": "In our tests on 28 metals, its plasma frequencies missed the measured ones by 13% in the median and were mostly too high, most of all in the magnets Fe and FeSn, at 1.7 and 2.6 times the measured."}, "notes": ["BoltzTraP2 interpolated the bands from 621 irreducible k-points. The sums over the Fermi surface are at 300 K, without spin–orbit coupling, averaged over magnetic domains. The plasma frequency is Drude's, unscreened. All electrons are taken to have one mean free path λ, which isn't calculated. Correlations that make electrons heavier are left out.", "These are the figures of the magnetic order that is given, and can change much with that order.", "The remaining notes are on the crystal's structure and ground state.", "r²SCAN can give a metal moments that are too large, or that the real one lacks, and can choose the wrong order."], "caution": "The crystal's structure or ground state is in some doubt; see the notes after the results.", "values": {"plasma_frequency_eV": 5.03, "rms_fermi_velocity_1e5_m_per_s": 5.0, "resistivity_times_mean_free_path_1e-16_ohm_m2": 12.3, "lowest_plasma_frequency_eV": 4.46, "highest_plasma_frequency_eV": 5.28, "resistivity_times_mean_free_path_along_best_axis_1e-16_ohm_m2": 11.3, "resistivity_times_mean_free_path_along_worst_axis_1e-16_ohm_m2": 15.0, "spin_polarisation_of_current_percent": 63}, "structure": {"cell": {"a": 4.337, "c": 5.739}, "sites": [["Ni", "2a", 0, 0, 0], ["Pd", "2c", 0, 0.5, 0.25], ["Pt", "2d", 0, 0.5, 0.75], ["Al", "2b", 0, 0, 0.5]], "relaxed_in": "r²SCAN", "starting_structure": "a calculated one from the Alexandria database"}, "ground_state": {"method": "r²SCAN", "program": "dft", "energy_above_hull_meV_per_atom": 66, "magnetic_order": "ferromagnetic", "kind_of_order_is_decided_in_this_method": false}, "notes_on_the_results": {"notes": ["The plasma frequency is 5.28 eV in the ab plane and 4.46 along c, with a root mean square of 5.03.", "The resistivity times λ is 11.3 × 10⁻¹⁶ Ω m² in the ab plane and 15.0 along c, with a harmonic mean of 12.3.", "The mean plasma frequency is 4.54 eV for the majority spin and 2.15 eV for the minority spin, which add in squares. In these sums the two spins have 0.16 and 0.36 states per eV and atom, with root-mean-square velocities of 8.15 and 2.57 × 10⁵ m/s. With one relaxation time, the current's spin polarisation is 63%, in favour of the majority spin.", "The remaining notes are on the crystal's structure and ground state.", "The crystal's relaxation began in space group F-43m with 4 atoms in the primitive cell, and didn't keep that symmetry.", "The magnetic order is undecided, since the lowest states are too close to rank with confidence."]}, "run_times": {"this_property": ["r²SCAN single point with band energies, 3 runs (4 atoms, 16×16×16 k-mesh, spin-polarised): from 38 s (bands at 320 k-points) to 46 s (bands at 621 k-points) on 16 vCPUs (Intel Xeon), summing to 2.1 min.", "BoltzTraP2, band interpolation and Boltzmann transport, 2 runs (4 atoms, 8 bands): 18 s (216 irreducible k-points) and 20 s (621 irreducible k-points) on 4 vCPUs (Intel Xeon).", "Together these used 36 vCPU-minutes."]}}